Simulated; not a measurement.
{"formula": "C15H17NO2S", "space_group": "P-1", "property": "effective masses", "method": {"name": "r²SCAN+rVV10 without spin–orbit coupling or phonons, as the bare bands' conductivity masses, averaged over each edge's carriers at 300 K", "program": "The DFT code and BoltzTraP2 26.3.1"}, "notes": ["A carrier's mass is the harmonic mean over directions.", "The distance to the next band is the least at one k-point, among the states within 0.1 eV of the edge.", "A density-of-states mass gives the effective density of states at 300 K, and can lie under the conductivity mass where a band isn't parabolic.", "Values are capped at 50 mₑ. A heavier mass is only rough, and the interpolation's noise can make it far too light.", "Coordinates of k are in the reciprocal axes of the conventional cell.", "The remaining notes are on the crystal's structure and ground state.", "In a crystal of molecules, the gap in r²SCAN+rVV10 was typically 35 to 45% narrower than by G₀W₀ in our tests."], "caution": "Some of these results are doubtful; see the notes after them.", "structure": {"cell": {"a": 8.505, "b": 9.031, "c": 10.134, "alpha": 70.32, "beta": 82.82, "gamma": 66.86}, "sites": [["C", "2i", 0.0387, 0.3505, 0.2918], ["C", "2i", 0.0871, 0.0065, 0.6827], ["C", "2i", 0.0839, 0.8427, 0.9381], ["C", "2i", 0.1125, 0.4929, 0.7065], ["C", "2i", 0.1638, 0.7403, 0.0662], ["C", "2i", 0.1768, 0.8913, 0.8193], ["C", "2i", 0.1784, 0.3642, 0.8321], ["C", "2i", 0.1901, 0.4703, 0.5809], ["C", "2i", 0.3149, 0.2154, 0.8336], ["C", "2i", 0.3274, 0.3224, 0.58], ["C", "2i", 0.341, 0.6781, 0.0804], ["C", "2i", 0.3551, 0.8292, 0.8341], ["C", "2i", 0.3885, 0.1959, 0.7067], ["C", "2i", 0.4237, 0.5635, 0.2196], ["C", "2i", 0.4357, 0.7224, 0.9621], ["H", "2i", -0.0156, 0.7104, 0.7764], ["H", "2i", 0.0544, 0.1096, 0.0704], ["H", "2i", 0.0511, 0.9556, 0.3043], ["H", "2i", 0.0721, 0.2581, 0.3959], ["H", "2i", 0.1509, 0.3816, 0.2496], ["H", "2i", 0.087, 0.7086, 0.1572], ["H", "2i", 0.1171, 0.121, 0.6438], ["H", "2i", 0.124, 0.946, 0.6005], ["H", "2i", 0.1214, 0.3806, 0.9308], ["H", "2i", 0.1417, 0.5697, 0.4826], ["H", "2i", 0.3648, 0.1175, 0.9318], ["H", "2i", 0.3867, 0.3049, 0.4826], ["H", "2i", 0.385, 0.4545, 0.2576], ["H", "2i", 0.3851, 0.6299, 0.2979], ["H", "2i", 0.426, 0.327, 0.0321], ["H", "2i", 0.4373, 0.4846, 0.7863], ["H", "2i", 0.4043, 0.906, 0.6201], ["O", "2i", 0.3474, 0.0631, 0.1655], ["O", "2i", 0.3615, 0.9756, 0.4251], ["N", "2i", 0.4586, 0.8712, 0.7159], ["S", "2i", 0.4467, -0.0024, 0.2915]], "relaxed_in": "r²SCAN+rVV10", "starting_structure": "a measured one from the Crystallography Open Database"}, "values": {"electron_mass_mₑ": 12, "electron_masses_by_direction_mₑ": {"at 17° from [10−1]": 7.7, "at 17° from b": 12, "at 15° from [1−11]": 33}, "electron_density_of_states_mass_mₑ": 10, "effective_density_of_conduction_states_at_300_K_per_cm3": 8.4e+20, "conduction_bottom_at": "near k = (−0.28, 0.32, 0.36)", "distance_to_the_next_conduction_band_eV": 0.0, "hole_mass_mₑ": 26, "hole_masses_by_direction_mₑ": {"at 8° from the normal to the bc plane": 15, "at 8° from [011]": 36, "at 15° from [01−1]": "over 50"}, "hole_density_of_states_mass_mₑ": 14, "effective_density_of_valence_states_at_300_K_per_cm3": 1.3e+21, "valence_top_at": "zone-boundary point k = (0, 0, 0.5)", "distance_to_the_next_valence_band_eV": 0.01}, "ground_state": {"method": "r²SCAN+rVV10", "program": "dft", "energy_above_hull_meV_per_atom": 164, "magnetic_order": "none"}, "notes_on_the_results": {"notes": ["Holes, whose edge lies at the zone-boundary point k = (0, 0, 0.5): 14.7 mₑ at 8° from the normal to the bc plane, 35.6 at 8° from [011] and 52 at 15° from [01−1], with a harmonic mean of 26.0. Their density-of-states mass, with all bands and valleys, is 13.8 mₑ. At the edge's own wavevector, the next band lies 0.15 eV lower. Among the states within 0.1 eV of the edge, that vertical distance falls to about 0.01 eV.", "HSE06 puts the valence top at zone-boundary point k = (0, 0.5, 0.5), so the holes' masses may differ from these.", "The remaining notes are on the crystal's structure and ground state.", "Its volume ends 8% smaller and its cell's b ends 7% shorter than in the measured structure from which it began. The calculation leaves out thermal and zero-point expansion."], "on_the_method": {"known_error": "We have no test on crystals of molecules or on bands as narrow as its electrons' and holes', whose masses depend strongly on the functional, and whose real carriers often hop as small polarons."}}, "run_times": {"this_property": ["r²SCAN+rVV10 single point with band energies, 6 runs (72 atoms, 18 k-points): from 5 s (bands at 2 k-points) to 44 s (bands at 320 k-points) on 16 vCPUs, summing to 2.5 min.", "BoltzTraP2, band interpolation and Boltzmann transport (72 atoms, 8 bands, 347 irreducible k-points): 4 s on 4 vCPUs (Intel Xeon).", "Together these used 41 vCPU-minutes."]}}